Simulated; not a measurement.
{"formula": "C12H32S2Si4", "space_group": "P-1", "property": "band gap", "method": {"name": "HSE06, without phonons or spin–orbit coupling, but for the values that name the coupling", "program": "dft", "known_error": "In our tests on crystals of molecules or rare-gas atoms, HSE06's gap was 2 to 4.6 eV narrower than our G₀W₀'s and 3.8 narrower than one measured band gap, though 0.3 above one edge of absorption."}, "notes": ["HSE06's band edges were sought on its k-mesh, at points where the ground state's bands lie at or near their edges, and where its own levels pointed to a narrower gap. So a place that symmetry doesn't fix is usually taken from those bands, and is only rough.", "Coordinates of k are in the reciprocal axes of the conventional cell."], "values": {"band_gap_eV": 4.95, "gap_type": "indirect", "valence_top_at": "zone-boundary point k = (0, 0.5, 0)", "conduction_bottom_at": "zone-boundary point k = (0.5, 0, 0)", "least_direct_gap_eV": 5.16, "least_direct_gap_at": "near k = (−0.01, 0.25, 0.38)", "band_gap_with_spin_orbit_eV": 4.95}, "structure": {"cell": {"a": 6.145, "b": 7.845, "c": 11.075, "alpha": 103.46, "beta": 93.32, "gamma": 107.71}, "sites": [["Si", "2i", 0.134, 0.3868, 0.2127], ["Si", "2i", 0.1586, 0.1413, 0.2942], ["C", "2i", 0.0412, 0.556, 0.3307], ["C", "2i", 0.0899, 0.7082, 0.9325], ["C", "2i", 0.1183, 0.9719, 0.6499], ["C", "2i", 0.2291, 0.9614, 0.1703], ["C", "2i", 0.4013, 0.2314, 0.4281], ["C", "2i", 0.421, 0.5116, 0.1716], ["H", "2i", 0.0024, 0.656, 0.286], ["H", "2i", 0.1127, 0.5118, 0.6317], ["H", "2i", 0.1084, 0.0901, 0.6163], ["H", "2i", 0.1789, 0.631, 0.4093], ["H", "2i", 0.154, 0.5991, 0.9499], ["H", "2i", 0.154, 0.8739, 0.5723], ["H", "2i", 0.2348, 0.8193, 0.9165], ["H", "2i", 0.2648, 0.0223, 0.7245], ["H", "2i", 0.3156, 0.8831, 0.2139], ["H", "2i", 0.3468, 0.0333, 0.1138], ["H", "2i", 0.3723, 0.3357, 0.5041], ["H", "2i", 0.4113, 0.6224, 0.1294], ["H", "2i", 0.4201, 0.1195, 0.4666], ["H", "2i", 0.4845, 0.4182, 0.1047], ["H", "2i", 0.4356, 0.7045, 0.6033], ["H", "2i", 0.449, 0.425, 0.7452], ["S", "2i", 0.0284, 0.1936, 0.933]], "relaxed_in": "r²SCAN+rVV10", "starting_structure": "a measured one from the Crystallography Open Database"}, "ground_state": {"method": "r²SCAN+rVV10", "program": "dft", "energy_above_hull_meV_per_atom": 116, "band_gap_eV": 4.04, "magnetic_order": "none"}, "notes_on_the_results": {"notes": ["Spin–orbit coupling doesn't change the gap in r²SCAN on this structure, and so is taken not to change HSE06's.", "The remaining notes are on the crystal's structure and ground state.", "Its volume ends 5% smaller than in the measured structure from which it began. The calculation leaves out thermal and zero-point expansion."]}, "run_times": {"this_property": ["HSE06 single point with band energies (50 atoms, 18 k-points, bands at 9 k-points): 26 s on 16 vCPUs (AMD EPYC).", "r²SCAN single point, 2 runs (50 atoms): 6 s (24 k-points) and 13 s (90 k-points) on 16 vCPUs (AMD EPYC).", "r²SCAN single point with band energies, 3 runs (50 atoms, 24 k-points): from 8 s (bands at 15 k-points) to 19 s (bands at 111 k-points) on 16 vCPUs (AMD EPYC), summing to 40 s.", "r²SCAN+SOC single point with band energies (50 atoms, 24 k-points, with a search for the band edges over many further k-points): 22 s on 16 vCPUs (AMD EPYC).", "Together these used 29 vCPU-minutes.", "Of these, the runs added for a study of the band edges with spin–orbit coupling (methods run: r²SCAN, r²SCAN+SOC) used 22 vCPU-minutes.", "A calculation may also rest on runs that weren't added for it."]}}